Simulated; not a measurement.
{"formula": "K2TiSb2Se6", "space_group": "C2/m", "property": "band gap", "method": {"name": "HSE06, without phonons or spin–orbit coupling, but for the values that name the coupling", "program": "dft", "known_error": "In our tests on 27 semiconductors to which it gave under 1 eV, HSE06 missed the measured gap by 0.2 eV on average."}, "notes": ["The change that spin–orbit coupling makes to the gap is from HSE06 made self-consistent with it.", "Coordinates of k are in the reciprocal axes of the conventional cell."], "structure": {"cell": {"a": 6.958, "b": 11.932, "c": 8.023, "beta": 108.03}, "sites": [["K", "4g", 0, 0.1742, 0], ["Ti", "2c", 0, 0, 0.5], ["Sb", "4h", 0, 0.3311, 0.5], ["Se", "4i", 0.2349, 0, 0.3053], ["Se", "8j", 0.2256, 0.1526, 0.6979]], "relaxed_in": "r²SCAN+rVV10", "starting_structure": "a calculated one from the Alexandria database"}, "values": {"band_gap_eV": 0.99, "gap_type": "indirect", "valence_top_at": "zone-boundary point k = (0.5, 0.5, 0)", "conduction_bottom_at": "zone-boundary point k = (0, 1, 0.5)", "least_direct_gap_eV": 1.04, "least_direct_gap_at": "zone-boundary point k = (0.5, 0.5, 0)", "band_gap_with_spin_orbit_eV": 0.96, "least_direct_gap_with_spin_orbit_eV": 1.0}, "ground_state": {"method": "r²SCAN+rVV10", "program": "dft", "energy_above_hull_meV_per_atom": 15, "band_gap_eV": 0.59, "band_gap_with_spin_orbit_eV": 0.58, "magnetic_order": "none"}, "run_times": {"this_property": ["HSE06 single point with band energies, 2 runs (11 atoms): 18 s (18 k-points, bands at 2 k-points) and 27 s (48 k-points, bands at 6 k-points) on 16 vCPUs.", "HSE06 single point (11 atoms, 48 k-points): 24 s on 16 vCPUs (Intel Xeon).", "HSE06+SOC single point with band energies (11 atoms, 18 k-points, bands at 2 k-points): 2.0 min on 32 vCPUs (Intel Xeon).", "Together these used 81 vCPU-minutes."]}}